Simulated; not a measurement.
{"formula": "CoTi2S4", "space_group": "C2/m", "property": "plasma frequency and Fermi velocity", "method": {"name": "r²SCAN", "program": "The DFT code and BoltzTraP2 26.3.1", "known_error": "In our tests on 28 metals, its plasma frequencies missed the measured ones by 13% in the median and were mostly too high, most of all in the magnets Fe and FeSn, at 1.7 and 2.6 times the measured."}, "notes": ["BoltzTraP2 interpolated the bands from 484 irreducible k-points. The sums over the Fermi surface are at 300 K, without spin–orbit coupling, averaged over magnetic domains. The plasma frequency is Drude's, unscreened. All electrons are taken to have one mean free path λ, which isn't calculated. Correlations that make electrons heavier are left out.", "These are the figures of the magnetic order that is given, and can change much with that order.", "The remaining notes are on the crystal's structure and ground state.", "Without a U, r²SCAN can turn an insulating sulfide or selenide with moments into a metal, as r²SCAN did GaV₄S₈ in our tests, though most such metals had no gap in HSE06 either.", "r²SCAN can give a metal moments that are too large, or that the real one lacks, and can choose the wrong order."], "structure": {"cell": {"a": 12.761, "b": 3.414, "c": 5.905, "beta": 117.48}, "sites": [["Co", "2a", 0, 0, 0], ["Ti", "4i", 0.254, 0, 0.2432], ["S", "4i", 0.1194, 0, 0.7906], ["S", "4i", 0.375, 0, 0.7107]], "relaxed_in": "r²SCAN", "starting_structure": "a calculated one from the Materials Project"}, "values": {"plasma_frequency_eV": 2.13, "rms_fermi_velocity_1e5_m_per_s": 2.79, "resistivity_times_mean_free_path_1e-16_ohm_m2": 31.5, "lowest_plasma_frequency_eV": 1.23, "highest_plasma_frequency_eV": 2.62, "resistivity_times_mean_free_path_along_best_axis_1e-16_ohm_m2": 21.8, "resistivity_times_mean_free_path_along_worst_axis_1e-16_ohm_m2": 81.3}, "ground_state": {"method": "r²SCAN", "program": "dft", "energy_above_hull_meV_per_atom": 0, "magnetic_order": "antiferromagnetic"}, "notes_on_the_results": {"notes": ["The plasma frequency is 2.62 eV along b, 2.29 at 2° from c and 1.23 at 2° from the normal to the bc plane, with a root mean square of 2.13.", "The resistivity times λ is 21.8 × 10⁻¹⁶ Ω m² along b, 26.9 along c and 81.3 normal to the bc plane, with a harmonic mean of 31.5."]}, "run_times": {"this_property": ["r²SCAN single point with band energies, 3 runs (14 atoms, 512 k-points, spin-polarised): from 45 s (bands at 170 k-points) to 64 s (bands at 484 k-points) on 16 vCPUs (AMD EPYC), summing to 2.6 min.", "BoltzTraP2, band interpolation and Boltzmann transport, 2 runs (14 atoms, 10 bands): 3 s (170 irreducible k-points) and 4 s (484 irreducible k-points) on 4 vCPUs (Intel Xeon).", "Together these used 43 vCPU-minutes."]}}